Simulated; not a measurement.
{"formula": "Fe7Ir", "space_group": "Im-3m", "property": "plasma frequency and Fermi velocity", "method": {"name": "r²SCAN", "program": "The DFT code and BoltzTraP2 26.3.1", "known_error": "In our tests on 28 metals, its plasma frequencies missed the measured ones by 13% in the median and were mostly too high, most of all in the magnets Fe and FeSn, at 1.7 and 2.6 times the measured."}, "notes": ["BoltzTraP2 interpolated the bands from 84 irreducible k-points. The sums over the Fermi surface are at 300 K, without spin–orbit coupling. The plasma frequency is Drude's, unscreened. All electrons are taken to have one mean free path λ, which isn't calculated. Correlations that make electrons heavier are left out.", "These are the figures of the magnetic order that is given, and can change much with that order.", "The remaining notes are on the crystal's structure and ground state.", "The magnetic orders were compared without spin–orbit coupling, which is strong on Ir, and can change which is lowest.", "r²SCAN can give a metal moments that are too large, or that the real one lacks, and can choose the wrong order."], "structure": {"cell": {"a": 5.806}, "sites": [["Fe", "6b", 0, 0.5, 0.5], ["Fe", "8c", 0.25, 0.25, 0.25], ["Ir", "2a", 0, 0, 0]], "relaxed_in": "r²SCAN", "starting_structure": "a calculated one, made by putting other elements into a structure from the Materials Project or the Crystallography Open Database and relaxing it with the learned potential PET-OMat"}, "values": {"plasma_frequency_eV": 5.07, "rms_fermi_velocity_1e5_m_per_s": 4.0, "resistivity_times_mean_free_path_1e-16_ohm_m2": 10.3, "spin_polarisation_of_current_percent": 41}, "ground_state": {"method": "r²SCAN", "program": "dft", "energy_above_hull_meV_per_atom": 0, "magnetic_order": "ferromagnetic"}, "notes_on_the_results": {"notes": ["The mean plasma frequency is 4.26 eV for the majority spin and 2.75 eV for the minority spin, which add in squares. In these sums the two spins have 0.12 and 0.63 states per eV and atom, with root-mean-square velocities of 8.27 and 2.37 × 10⁵ m/s. With one relaxation time, the current's spin polarisation is 41%, in favour of the majority spin."]}, "run_times": {"this_property": ["r²SCAN single point with band energies, 2 runs (8 atoms, 10×10×10 k-mesh, spin-polarised): 17 s (bands at 35 k-points) and 23 s (bands at 84 k-points) on 4 vCPUs (AMD EPYC).", "r²SCAN single point with band energies (8 atoms, 10×10×10 k-mesh, bands at 320 k-points, spin-polarised): 19 s on 16 vCPUs (AMD EPYC).", "BoltzTraP2, band interpolation and Boltzmann transport, 2 runs (8 atoms, 21 bands): 29 s (35 irreducible k-points) and 35 s (84 irreducible k-points) on 4 vCPUs (AMD EPYC).", "Together these used 12 vCPU-minutes."]}}